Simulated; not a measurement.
{"formula": "Sc2Zr4Ga3C3", "space_group": "C2/c", "property": "relaxed structure and formation energy", "method": {"name": "r²SCAN", "program": "dft", "known_error": "On alloys and other crystals with few anions or none in our tests, it missed measured formation enthalpies by 0.05 eV per atom and volumes by 1.5% on average. Its competing phases and elements may have used any of our builds. Put on one zero, their energies agreed within 0.13 meV per atom in nine of ten, but about one magnetic run in fifty ended in another state."}, "notes": ["A learned potential took the relaxation's first steps, and DFT finished it. No distortion of lower symmetry was looked for, except any that an order of spins or orbitals brings, so the crystal may be unstable against one.", "The hull is built from a list of measured and predicted phases of these elements, in the same method. Most of those were relaxed by a learned potential and then loosely by DFT, which in a few left the potential's cell as it was.", "In our tests the cohesive energies of 22 transition metals missed by 0.4 eV per atom on average, and a compound carries its elements' errors in proportion.", "The states at the Fermi level are averaged over about 0.1 eV.", "A label such as Zr1 counts that element's sites, in the structure's order.", "Our list of phases has no other structure of this formula, so none was compared."], "values": {"formation_energy_eV_per_atom": -0.779, "energy_above_hull_meV_per_atom": 76, "cohesive_energy_eV_per_atom": 5.96, "band_gap_eV": 0.0, "states_at_fermi_level_per_eV_per_atom": 0.33, "unenhanced_sommerfeld_coefficient_mJ_per_K2_per_mol_of_atoms": 0.77, "density_g_per_cm3": 5.66, "volume_Å3_per_atom": 17.13, "magnetic_order": "none", "dimensions_of_bonding": 3, "is_polar": false, "nearest_neighbours_Å": {"Zr–C": 2.27, "Sc–C": 2.34, "Zr–Ga": 2.91}, "neighbours": {"Sc": "3 C (2 at 2.34 and 1 at 2.35 Å), 8 Zr at 3.20 to 3.34 Å, 3 Ga (1 at 3.26, 1 at 3.28 and 1 at 3.29 Å) and 1 Sc at 3.28 Å", "Zr1 and Zr2": "3 C at 2.27 to 2.29 Å, 3 Ga at 2.91 to 2.92 Å, 5 Zr at 3.14 to 3.34 Å and 4 Sc at 3.20 to 3.34 Å", "Ga1 and Ga2": "4 Zr at 2.91 to 2.92 Å, 4 Ga at 2.99 to 3.01 Å and 2 Sc at 3.26 to 3.29 Å", "C1 and C2": "4 Zr at 2.27 to 2.29 Å and 2 Sc at 2.34 to 2.35 Å [CZr₄Sc₂ octahedron, angles 87 to 94°]"}, "lowest_mixture_of_other_formulas": [{"formula": "Zr4GaC3", "space_group": "P6_3/mmc", "share_of_atoms": 0.667, "formation_energy_eV_per_atom": -0.941, "structure_is_from": "OQMD"}, {"formula": "ScGa", "space_group": "Cmcm", "share_of_atoms": 0.333, "formation_energy_eV_per_atom": -0.683, "structure_is_from": "the Materials Project"}], "energy_above_that_mixture_meV_per_atom": 76}, "structure": {"cell": {"a": 9.974, "b": 5.757, "c": 14.706, "beta": 103.21}, "sites": [["Sc", "8f", 0.0506, 0.082, 0.9065], ["Zr", "8f", 0.1122, 0.4135, 0.0863], ["Zr", "8f", 0.2225, 0.4179, 0.4136], ["Ga", "4e", 0, 0.4988, 0.25], ["Ga", "8f", 0.207, 0.1233, 0.2505], ["C", "4c", 0.25, 0.25, 0], ["C", "8f", 0.0838, 0.2514, 0.5001]], "relaxed_in": "r²SCAN", "before_relaxation": {"source": "a calculated one from the Open Quantum Materials Database", "space_group": "C2/c", "cell": {"a": 9.986, "b": 5.763, "c": 14.781, "beta": 103.09}, "sites": [["Sc", "8f", 0.0512, 0.082, 0.9074], ["Zr", "8f", 0.112, 0.4138, 0.0862], ["Zr", "8f", 0.2226, 0.4177, 0.4137], ["Ga", "4e", 0, 0.5075, 0.25], ["Ga", "8f", 0.2011, 0.1176, 0.2506], ["C", "4c", 0.25, 0.25, 0], ["C", "8f", 0.0837, 0.251, 0.5002]]}}, "notes_on_the_results": {"notes": ["Through its 3 C, Sc shares edges with 1 Sc and 2 Zr, and corners with 1 Sc (Sc–C–Sc 180°) and 8 Zr. Through its 3 C, each Zr shares edges with 1 Sc and 2 Zr, and corners with 4 Sc and 5 Zr (Zr–C–Zr 93 to 180°). That count leaves out Ga.", "The formation energy is relative to hcp Sc (ferromagnetic in r²SCAN, unlike the real metal; the moments lower that metal by about 40 meV per Sc atom), ω-Zr (lower in r²SCAN than its usual form), α-Ga and graphite.", "No lower state came from starting with parallel spins."]}, "run_times": {"relaxation_and_ground_state": ["The learned potential PET-MAD, first guess at the structure, which DFT may not use (24 atoms): 11 s on 4 vCPUs (AMD EPYC).", "r²SCAN single point, 5 runs (24 atoms): from 10 s (72 k-points, light settings) to 38 s (243 k-points) on 16 vCPUs (Intel Xeon), summing to 1.9 min.", "r²SCAN relaxation (24 atoms, 120 k-points, 5 steps): 43 s on 16 vCPUs (Intel Xeon).", "r²SCAN single point with band energies (24 atoms, 120 k-points, bands at 164 k-points): 51 s on 16 vCPUs (Intel Xeon).", "Together these used 56 vCPU-minutes."]}}